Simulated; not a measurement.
{"formula": "YCuSnTe3", "space_group": "Cmcm", "property": "electric field gradients and quadrupole couplings", "method": {"name": "r²SCAN+rVV10", "program": "dft", "known_error": "In our tests on 74 crystals, 83 quadrupole couplings of various elements lay typically 10% from the measured ones, and within 25% four times in five, though small ones can be far off."}, "notes": ["The gradients are for atoms at rest. Vzz is the tensor's principal value of largest size. A coupling is the size of eQVzz/h, for the isotope's tabulated quadrupole moment Q (Stone, IAEA, INDC(NDS)-0833, 2021). A site's number counts its element's sites in the structure's order.", "Spin–orbit coupling is left out, which can move the gradients at and beside Sn and Te. In our tests it moved some heavy elements' by next to nothing, and Bi's in Bi₂Se₃ by over half.", "The remaining notes are on the crystal's structure and ground state.", "r²SCAN+rVV10 puts Cu's and Ag's filled d levels too high, so such a compound's gap is typically 0.6 to 1.1 eV too narrow, and can close.", "With spin–orbit coupling a gap in r²SCAN+rVV10 is usually too narrow, so it needn't be nearer the real one than the gap without."], "values": {"sites": {"Y": {"Vzz_1e21_V_per_m2": -2.43, "asymmetry": 0.05}, "Cu": {"Vzz_1e21_V_per_m2": 0.64, "asymmetry": 0.29, "Vzz_axis": "along a", "isotope": "63Cu", "quadrupole_coupling_size_MHz": 3.43, "highest_NQR_line_MHz": 1.74}, "Sn": {"Vzz_1e21_V_per_m2": -4.77, "asymmetry": 0.49}, "Te1": {"Vzz_1e21_V_per_m2": -18.7, "asymmetry": 0.04}, "Te2": {"Vzz_1e21_V_per_m2": 4.38, "asymmetry": 0.01}}}, "structure": {"cell": {"a": 4.231, "b": 14.328, "c": 11.134}, "sites": [["Y", "4a", 0, 0, 0], ["Cu", "4c", 0, 0.4721, 0.25], ["Sn", "4c", 0, 0.7654, 0.25], ["Te", "4c", 0, 0.0857, 0.25], ["Te", "8f", 0, 0.3547, 0.0683]], "relaxed_in": "r²SCAN+rVV10", "starting_structure": "a calculated one from the Open Quantum Materials Database"}, "ground_state": {"method": "r²SCAN+rVV10", "program": "dft", "energy_above_hull_meV_per_atom": 49, "magnetic_order": "none"}, "notes_on_the_results": {"notes": ["By Löwdin's projections, Cu's d orbitals hold 9.81 electrons, and dxy + dx²−y² − (dxz + dyz)/2 − dz² is −0.01, with z along the axis of Vzz. These counts move charge from anions to cations, so they compare only between sites with like neighbours, and to about 0.03 electron. A positive imbalance makes Vzz more positive, but uneven p orbitals, which aren't counted, often outweigh it."]}, "run_times": {"this_property": ["r²SCAN+rVV10 single point with electric field gradients (12 atoms, 108 k-points): 34 s on 4 vCPUs (AMD EPYC).", "r²SCAN+rVV10 single point (12 atoms, 108 k-points): 48 s on 4 vCPUs (AMD EPYC).", "Together these used 5.5 vCPU-minutes."]}}